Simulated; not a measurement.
{"formula": "Ti2GaGe", "space_group": "P2_1/m", "property": "Bader charges", "method": {"name": "r²SCAN, with Bader's analysis of the density", "program": "our DFT code", "known_error": "In our tests on over 100 crystals, our DFT code's and VASP's mean charges of an element differed by 0.01 e in the median, and by about 0.3 e at most, in perchlorates, where our DFT code's match a calculation with all the electrons."}, "notes": ["A Bader charge is not an oxidation state: in a salt it's usually smaller, and in an alloy it also counts how the atoms share the space.", "Our own script averages the atoms' charges, and gives any maximum of the density on a bond between two like atoms of a non-metal or metalloid to those atoms.", "Electrons between the atoms, as in an electride, count as an atom's unless the density has a maximum there."], "values": {"mean_charges_e": {"Ti": 1.26, "Ga": -1.06, "Ge": -1.46}, "mean_basin_volumes_Å3": {"Ti": 11.4, "Ga": 19.8, "Ge": 21.8}}, "structure": {"cell": {"a": 5.119, "b": 3.68, "c": 7.283, "beta": 110}, "sites": [["Ti", "2e", 0.1988, 0.25, 0.429], ["Ti", "2e", 0.7116, 0.25, 0.9334], ["Ga", "2e", 0.6073, 0.25, 0.2965], ["Ge", "2e", 0.1195, 0.25, 0.7956]], "relaxed_in": "r²SCAN", "starting_structure": "a calculated one from the Alexandria database"}, "ground_state": {"method": "r²SCAN", "program": "our DFT code", "energy_above_hull_meV_per_atom": 41, "magnetic_order": "none"}, "run_times": {"this_property": ["Our DFT code, r²SCAN single point with Bader charges (8 atoms, 672 k-points): 16 s on 16 vCPUs (AMD EPYC)."]}}